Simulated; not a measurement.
{"formula": "MoO3", "space_group": "Pna2_1", "property": "piezoelectric response", "method": {"name": "r²SCAN, from the Berry phases and stresses of strained cells, the Born charges and the vibrations at Γ, at 0 K", "program": "dft", "known_error": "In our tests of r²SCAN on three crystals like wurtzite, d₃₃ was 2 to 20% from the measured one, and a soft crystal's coefficients, or those whose electrons' and atoms' parts largely cancel, can be much further off."}, "notes": ["The coefficients are the independent ones of one domain, in Voigt's notation, with x along a and y in the plane of a and b. e is for a held strain, and d for a free crystal.", "The remaining notes are on the crystal's structure and ground state.", "The gap in r²SCAN is typically 20 to 30% too narrow, by our tests."], "caution": "Some of these results are doubtful; see the notes after them.", "structure": {"cell": {"a": 5.587, "b": 5.423, "c": 7.164}, "sites": [["Mo", "4a", 0.0834, 0.006, 0], ["O", "4a", 0.0083, 0.9309, 0.2479], ["O", "4a", 0.1987, 0.2867, 0.4594], ["O", "4a", 0.2512, 0.7711, 0.5362]], "relaxed_in": "r²SCAN", "starting_structure": "a calculated one from the Alexandria database"}, "values": {"largest_longitudinal_e_C_per_m2": 2.87, "largest_longitudinal_d_pC_per_N": 22.0, "largest_shear_d_pC_per_N": null, "size_of_hydrostatic_d_pC_per_N": null, "largest_longitudinal_g_mV_m_per_N": null, "largest_thickness_coupling_k2_percent": 4.4, "largest_shear_thickness_coupling_k2_percent": 10.3, "largest_clamped_film_e31f_C_per_m2": 2.46, "largest_harvesting_figure_GPa": 5.2, "e_C_per_m2": {"e15": 0.6, "e24": 0.02, "e31": -2.09, "e32": -2.0, "e33": 2.87}, "d_pC_per_N": null, "elastic_constants_GPa": {"C11": 72.2, "C12": -1.1, "C13": 20.9, "C22": 51.3, "C23": -0.6, "C33": 164, "C44": 58.5, "C55": 41.1, "C66": 28.2}}, "ground_state": {"method": "r²SCAN", "program": "dft", "energy_above_hull_meV_per_atom": 0, "magnetic_order": "none"}, "notes_on_the_results": {"notes": ["Strain coefficients, for a free crystal, as calculated but too unsure to count: d₁₅ = 14.6, d₂₄ = 0.3, d₃₁ = −36.0, d₃₂ = −39.5 and d₃₃ = 22.0 pC/N.", "The longitudinal e is largest in size along c, at +2.87 C/m². Of that, +0.01 comes from the electrons with the atoms held, and +2.86 from the atoms' shifts, to which the vibration at 178 cm⁻¹ (81% O and 19% Mo, by kinetic energy) gives +3.18.", "A plate's most nearly longitudinal thickness vibration has a coupling k² of up to 4.4%, with the plate's normal along c. Along it, the static permittivity with the cell held is 125, and the stiffness against stretching is 164 GPa. A shear thickness vibration's k² is up to 10.3%, with the normal along (x, y, z) = (0.93, 0.00, 0.38). Its motion is along (x, y, z) = (−0.65, 0.00, 0.76), with an e of 1.04 C/m² in size and a stiffness at zero field of 41.0 GPa. The static permittivity along that normal is 26.2.", "In a film that its substrate holds in the plane, the transverse coefficient e₃₁,f, which is the charge on its faces for a stretch in the plane, is up to 2.46 C/m² in size, with the film's normal along c. With that normal, e₃₁,f is −2.46 C/m² for a stretch along (x, y, z) = (1.00, 0.00, 0.00), against −1.99 for one across that. Of the −2.46, +0.06 comes from the electrons with the atoms held, and −2.52 from the atoms' shifts, to which the vibration at 141 cm⁻¹ (66% O and 34% Mo, by kinetic energy) gives −3.45. The harvesting figure e₃₁,f²/ε is up to 5.2 GPa, with the normal along (x, y, z) = (0.00, 0.37, 0.93), where e₃₁,f is 2.32 C/m² in size and the film's relative permittivity is 116.", "The strain coefficients d are too unsure to count one by one, since together they would change by more than a quarter with C₁₁, C₂₂, … C₆₆ each 1 GPa stiffer and the vibrations stiffer by their likely error. Most of that change comes from the vibrations, the lowest of which is at 59 cm⁻¹. So stiffened, a plate's largest voltage coefficient g would be 33.8 mV m/N and the largest shear coefficient would be 33.9 pC/N. The largest longitudinal d is less sensitive, and is 22.0 pC/N in size, with the field along c. The hydrostatic coefficient is too unsure to count as a result, since a small error in the forces would change it by more than a quarter. For a field along the polar axis, in whichever sense gives the larger result, the least of the three principal strain coefficients is −22.0 pC/N.", "Those oversensitive figures came out as follows: a plate's largest g 52.9 mV m/N, the largest shear coefficient 47.3 pC/N and the hydrostatic coefficient 53.5 pC/N."]}, "run_times": {"this_property": ["r²SCAN DFPT Γ-point phonons, permittivity and Born charges with their ground state (16 atoms, 72 k-points, further k-points of its own for the field's response): 51 s on 16 vCPUs (AMD EPYC).", "r²SCAN DFPT Γ-point phonons with their ground state (16 atoms, 280 k-points): 91 s on 16 vCPUs (AMD EPYC).", "r²SCAN single point with Berry-phase polarisation, 7 runs (16 atoms, 100 k-points): 31 to 57 s each on 4 vCPUs (AMD EPYC), summing to 5.2 min.", "Together these used 59 vCPU-minutes."]}}